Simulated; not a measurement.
{"formula": "AgAlBr4", "space_group": "P-42c", "property": "orbital make-up of the electronic states", "method": {"name": "r²SCAN+rVV10, with Löwdin's projections of the states", "program": "our DFT code", "known_error": "In our tests on 61 crystals, our DFT code and VASP agreed within 0.05 eV on a centre and 1 point on a share nine times in ten, but another choice of orbitals often changes a share by 10 to 60% of itself, and typically moves a centre by 0.1 eV, or by 0.3 for an early metal's d and 0.7 for a metal's p."}, "notes": ["Our DFT code projects the states on free atoms' orbitals, made orthogonal by Löwdin's method, and our own script averages over energy, so counts and shares are approximate.", "A shell's centre is the mean energy of the middle 80% of its filled states, over all its element's atoms, and its marks are the means around their 10% and 90% points. Its count includes its share of the bonds, so a formally empty shell has one too.", "Energies are from the valence-band top, and states are counted down to −12 eV, or −17 for Al 3p and Br 4p. A shell may have gaps between its marks, so its centre is a mean and needn't be a level. Weight in a distant band can pull a mark far out, and the centre too.", "The shares of the highest filled and the lowest empty state are means over any states that are degenerate with them. Those within 0.3 eV can differ, since a flatter band nearby can outweigh that state.", "These states are calculated without spin–orbit coupling, which would split Br 4p.", "The remaining notes are on the crystal's structure and ground state.", "r²SCAN+rVV10 puts Cu's and Ag's filled d levels too high, so such a compound's gap is typically 1 to 2 eV too narrow, and can close."], "caution": "Some of these results are doubtful; see the notes after them.", "values": {"filled_shells": {"Ag 4d": {"electrons_per_atom": 9.9, "centre_eV": -1.82, "lower_mark_eV": -3.1, "upper_mark_eV": -0.4}, "Al 3p": {"electrons_per_atom": 1.6, "centre_eV": null, "lower_mark_eV": null, "upper_mark_eV": -2.0}, "Br 4p": {"electrons_per_atom": 5.4, "centre_eV": -2.14, "lower_mark_eV": -4.0, "upper_mark_eV": -0.5}}, "shares_within_0.3_eV_of_the_valence_band_top_percent": {"Br 4p": 61, "Ag 4d": 37, "the rest": 1}, "shares_within_0.3_eV_of_the_conduction_band_bottom_percent": {"Br 4p": 15, "Al 3p": 1, "the rest": 84}, "shares_of_the_highest_filled_state_percent": {"Br 4p": 65, "Ag 4d": 34, "the rest": 1}, "shares_of_the_lowest_empty_state_percent": {"Br 4p": 13, "the rest": 87}}, "structure": {"cell": {"a": 5.866, "c": 11.084}, "sites": [["Ag", "2e", 0, 0, 0], ["Al", "2b", 0.5, 0, 0.25], ["Br", "8n", 0.2482, 0.2842, 0.6342]], "relaxed_in": "r²SCAN+rVV10", "starting_structure": "a calculated one, made by putting other elements into a structure from the Materials Project or the Crystallography Open Database and relaxing it with the learned potential PET-OMat"}, "ground_state": {"method": "r²SCAN+rVV10", "program": "our DFT code", "energy_above_hull_meV_per_atom": 0, "magnetic_order": "none"}, "notes_on_the_results": {"notes": ["Part of Al 3p lies far down, among the s bands, which pull its lower mark down to −14.4 eV, and can pull its centre too, which comes out at −6.94 eV, so neither is given as a value.", "The rest of the states lies in shells that aren't named, such as most elements' outer s, or in no orbital, as between the atoms. At the conduction-band bottom it is so large that the named shells are a poor description. Most metals' empty p shells aren't projected on, so their neighbours' counts and shares take in part of that weight."]}, "run_times": {"this_property": ["Our DFT code, r²SCAN+rVV10 single point with density of states (12 atoms, 75 k-points, 500-point k-mesh for the density of states): 46 s on 16 vCPUs (Intel Xeon)."]}}